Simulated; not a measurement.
{"formula": "SrAgGaF6", "space_group": "P-31c", "property": "Bader charges", "method": {"name": "r²SCAN, with Bader's analysis of the density", "program": "our DFT code", "known_error": "In our tests on over 100 crystals, our DFT code's and VASP's mean charges of an element differed by 0.01 e in the median, and by about 0.3 e at most, in perchlorates, where our DFT code's match a calculation with all the electrons."}, "notes": ["A Bader charge is not an oxidation state: in a salt it's usually smaller, and in an alloy it also counts how the atoms share the space.", "Our own script averages the atoms' charges, and gives any maximum of the density on a bond between two like atoms of a non-metal or metalloid to those atoms.", "The remaining notes are on the crystal's structure and ground state.", "r²SCAN puts Cu's and Ag's filled d levels too high, so such a compound's gap is typically 1 to 2 eV too narrow, and can close."], "structure": {"cell": {"a": 5.975, "c": 8.471}, "sites": [["Ag", "2b", 0, 0, 0], ["Sr", "2c", "1/3", "2/3", 0.25], ["Ga", "2d", "2/3", "1/3", 0.25], ["F", "12i", 0.0683, 0.4009, 0.6272]], "relaxed_in": "r²SCAN", "starting_structure": "a calculated one from the Alexandria database"}, "values": {"mean_charges_e": {"Ag": 0.81, "Sr": 1.75, "Ga": 2.18, "F": -0.79}, "mean_basin_volumes_Å3": {"Ag": 21.0, "Sr": 18.0, "Ga": 6.5, "F": 14.3}}, "ground_state": {"method": "r²SCAN", "program": "our DFT code", "energy_above_hull_meV_per_atom": 68, "magnetic_order": "none"}, "run_times": {"this_property": ["Our DFT code, r²SCAN single point with Bader charges (18 atoms, 245 k-points): 28 s on 4 vCPUs (AMD EPYC)."]}}